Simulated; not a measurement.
{"formula": "VCoP", "space_group": "P2_1/m", "property": "magnetic ground state among collinear orders", "method": {"name": "r²SCAN", "program": "dft", "known_error": "On metals of V to Ni other than oxides and halides in our tests, it told rightly whether a magnet has a net moment or is an antiferromagnet in 82 of 96, made strong magnets' net moments 14% too large on average, and gave moments to 13 of 22 that have no magnetic order. Its competing phases and elements may have used any of our builds. Put on one zero, their energies agreed within 0.13 meV per atom in nine of ten, but about one magnetic run in fifty ended in another state."}, "notes": ["The moments are spins alone, and a site's is that within a sphere whose radius is about 0.4 of its atom's shortest bond.", "A label such as V1 counts that element's sites, in the structure's order.", "r²SCAN puts the magnetic metals Cr, Fe and Co too low in energy beside many of their compounds, so one that has been made can seem unstable, most of all where that element is among its competing phases.", "Plain r²SCAN's moments in the antiferromagnetic metals that we tested were about right where the measured ones are large, but 1 to 2 μB too high where those are about 2 μB or less. Plain r²SCAN also gives moments, small or large, to many metals that have no magnetic order."], "caution": "Some of these results are doubtful; see the notes after them.", "values": {"magnetic_order": "antiferromagnetic", "kind_of_order_is_decided_in_this_method": true, "net_moment_μB_per_formula_unit": 0.0, "site_moments_μB": {"V1": [1.09, -1.09], "V2": [1.29, -1.29], "V3": [0.95, -0.95], "Co1": [0.2, -0.2], "Co2": [0.11, -0.11], "Co3": [0.22, -0.22], "P1": [0.03, -0.03]}, "list_of_orders": [{"order": "the ground state's order (spins opposed in none of the Co1–Co1 pairs at 2.51 Å, all of the Co1–V3 pairs at 2.64 Å, all of the V2–V2 pairs at 2.96 Å and none of the V1–V3 pairs at 3.00 Å)", "energy_meV_per_magnetic_atom": -27}, {"order": "spins opposed in none of the V2–V2 pairs at 2.96 Å and all of the V1–V3 pairs at 3.00 Å (0.1 μB on Co)", "energy_meV_per_magnetic_atom": -17.1}, {"order": "spins opposed in all of the V2–V2 pairs at 2.96 Å and half of the V1–V3 pairs at 3.00 Å (0.1 μB on Co)", "energy_meV_per_magnetic_atom": -16.1}, {"order": "spins opposed in all of the Co1–Co1 pairs at 2.51 Å, none of the Co1–V3 pairs at 2.64 Å, all of the V2–V2 pairs at 2.96 Å and all of the V1–V3 pairs at 3.00 Å", "energy_meV_per_magnetic_atom": -5.7}, {"order": "parallel spins (0.9 μB on V and 0.1 μB on Co)", "energy_meV_per_magnetic_atom": 0}]}, "structure": {"cell": {"a": 5.795, "b": 3.55, "c": 9.946, "beta": 90.28}, "sites": [["V", "2e", 0.0251, 0.25, 0.2125], ["V", "2e", 0.5301, 0.25, 0.118], ["V", "2e", 0.6502, 0.25, 0.4191], ["Co", "2e", 0.0099, 0.25, 0.5889], ["Co", "2e", 0.141, 0.25, 0.9596], ["Co", "2e", 0.6363, 0.25, 0.7077], ["P", "2e", 0.2402, 0.25, 0.4149], ["P", "2e", 0.2671, 0.25, 0.7499], ["P", "2e", 0.7636, 0.25, 0.9168]], "relaxed_in": "r²SCAN", "starting_structure": "a calculated one from the Alexandria database"}, "ground_state": {"method": "r²SCAN", "program": "dft", "energy_above_hull_meV_per_atom": 18}, "notes_on_the_results": {"notes": ["By their coarse meshes of k-points, the list's energies can be several meV off.", "The crystal lies 18 meV per atom above another structure of this formula, one from the Materials Project in space group Pnma.", "Spins are opposed in all of the V2–V2 pairs at 2.96 Å and in none of the V3–V3 pairs at 2.97 Å.", "This is the lowest state found from 45 collinear starts. The list's distances and energies, per V, are from rougher runs with fewer k-points, on the structure relaxed from parallel spins. With the two compared states relaxed and with the full k-points, this state lies 30 meV per V below parallel spins. The list leaves out further states, from −14.1 up.", "The ground state's bands, in r²SCAN, touch or overlap only slightly, and that functional can close a real gap."]}}